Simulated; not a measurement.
{"formula": "Rb4IrO6", "space_group": "R-3c", "property": "relaxed structure and formation energy", "method": {"name": "r²SCAN", "program": "Our DFT code, and our DFT code for spin–orbit coupling, in r²SCAN's locally collinear form", "known_error": "On oxides and halides in our tests, it missed measured formation enthalpies by 0.07 eV per atom and volumes by 1% on average. Its competing phases and elements may have used any of our builds. Put on one zero, their energies agreed within 0.13 meV per atom in nine of ten, but about one magnetic run in fifty ended in another state."}, "notes": ["A learned potential took the relaxation's first steps, and DFT finished it. No distortion of lower symmetry was looked for, except any that an order of spins or orbitals brings, so the crystal may be unstable against one.", "The values with spin–orbit coupling rest on a further run, with no atom moved and the spins started along c. All the others leave it out. In our tests on six compounds, our DFT code and VASP differed by 0.01 eV per atom on average in the coupling's effect on the formation energy.", "The hull is built from a list of measured and predicted phases of these elements, in the same method. Most of those were relaxed by a learned potential and then loosely by DFT, which in a few left the potential's cell as it was.", "In our tests the cohesive energies of 22 transition metals missed by 0.4 eV per atom on average, and a compound carries its elements' errors in proportion.", "The states at the Fermi level are averaged over about 0.1 eV.", "A label such as Rb1 counts that element's sites, in the structure's order.", "The formation energy is relative to bcc Rb, fcc Ir and O₂ molecules.", "Our list of phases has no other structure of this formula, so none was compared.", "Its two gaps alone don't show whether spin–orbit coupling has inverted the bands.", "Without a U, r²SCAN can turn an insulating oxide or halide with moments into a metal.", "The magnetic orders were compared without spin–orbit coupling, which is strong on Ir, and can change which is lowest.", "r²SCAN can give a metal moments that are too large, or that the real one lacks, and can choose the wrong order."], "caution": "Some of these results are doubtful; see the notes after them.", "structure": {"cell": {"a": 10.463, "c": 13.44}, "sites": [["Rb", "6a", 0, 0, 0.25], ["Rb", "18e", 0.3574, 0, 0.25], ["Ir", "6b", 0, 0, 0], ["O", "36f", 0.0146, 0.1535, 0.4188]], "relaxed_in": "r²SCAN", "before_relaxation": {"source": "a calculated one from the Alexandria database", "space_group": "R-3c", "cell": {"a": 10.683, "c": 13.599}, "sites": [["Rb", "6a", 0, 0, 0.25], ["Rb", "18e", 0.3632, 0, 0.25], ["Ir", "6b", 0, 0, 0], ["O", "36f", 0.0179, 0.154, 0.4186]]}}, "values": {"formation_energy_eV_per_atom": -1.246, "energy_above_hull_meV_per_atom": 22, "cohesive_energy_eV_per_atom": 3.71, "band_gap_eV": 0.0, "states_at_fermi_level_per_eV_per_atom": 0.26, "unenhanced_sommerfeld_coefficient_mJ_per_K2_per_mol_of_atoms": 0.62, "density_g_per_cm3": 4.93, "volume_Å3_per_atom": 19.31, "magnetic_order": "ferromagnetic", "kind_of_order_is_decided_in_this_method": false, "net_moment_μB_per_formula_unit": 1.0, "formation_energy_with_spin_orbit_eV_per_atom": -1.257, "band_gap_with_spin_orbit_eV": 0.17, "dimensions_of_bonding": 3, "is_polar": false, "nearest_neighbours_Å": {"Ir–O": 1.88, "Rb–O": 2.74}, "neighbours": {"Rb1": "6 O at 2.74 Å", "Rb2": "8 O at 2.87 to 3.17 Å", "Ir": "6 O at 1.88 Å [IrO₆ octahedron]", "O": "1 Ir at 1.88 Å and 5 Rb at 2.74 to 3.17 Å"}, "shortest_distances_of_other_pairs_Å": {"Rb–Ir": 3.36, "Rb–Rb": 3.74}, "lowest_mixture_of_other_formulas": [{"formula": "Rb3IrO5", "space_group": "P3_121", "share_of_atoms": 0.818, "formation_energy_eV_per_atom": -1.299, "structure_is_by_analogy": true}, {"formula": "Rb2O2", "space_group": "Immm", "share_of_atoms": 0.182, "formation_energy_eV_per_atom": -1.125, "structure_is_from": "the Materials Project"}], "energy_above_that_mixture_meV_per_atom": 22}, "notes_on_the_results": {"notes": ["The relaxed crystal is itself among the listed phases, one from Alexandria.", "The magnetic order is undecided, since the lowest states are too close to rank with confidence.", "A distortion to a lower symmetry strains the crystal by up to 0.5% and shifts atoms by up to 0.04 Å, which is averaged out in the structure that is given. Before that averaging, Ir has 6 O (2 at 1.86 and 4 at 1.89 Å).", "Any gap is under 0.05 eV. Its Fermi level lies about 0.2 eV above a gap of about 0.3 eV, with 2 electrons between them for every 22 atoms.", "The run with the coupling has a gap of 0.17 eV, and the ground state has none without it, where one under 0.05 eV counts as none. The run with the coupling was started afresh, and also from larger moments. The starts ended within 0.1 meV per atom of each other, and the first is given. With the coupling, single spins ended up to 82° from their starting order and axis, so its changes include that.", "With spin–orbit coupling, Ir's spin density can point many ways within each atom, and r²SCAN has no unique form for that. The run with it takes the locally collinear form, which follows the spin's direction at each point. The gap and Ir's spin can depend strongly on that choice, and on the code. The projected form, which is our DFT code's default and takes only the spin along one axis, tends to give narrower gaps, and the multicollinear form wider ones. None is known to be the most accurate. We haven't tested this form's energies or densities of states against another code."]}, "run_times": {"relaxation_and_ground_state": ["The learned potential PET-MAD, first guess at the structure, which DFT may not use (22 atoms): 15 s on 4 vCPUs (AMD EPYC).", "Our DFT code, r²SCAN single point, 3 runs (22 atoms): from 25 s (80 k-points, light settings) to 43 s (54 k-points, spin-polarised, light settings) on 4 vCPUs (Intel Xeon), summing to 94 s.", "Our DFT code, r²SCAN single point, 18 runs (spin-polarised): from 10 s (22 atoms, 128 k-points, light settings) to 4.1 min (44 atoms, 64 k-points, light settings) on 16 vCPUs, summing to 14 min.", "Our DFT code, r²SCAN relaxation, 4 runs (spin-polarised): from 15 s (22 atoms, 108 k-points, 5 steps) to 3.9 min (44 atoms, 54 k-points, 8 steps) on 16 vCPUs, summing to 5.7 min.", "Our DFT code, r²SCAN single point with band energies, 2 runs (22 atoms, 240 k-points, spin-polarised): 25 s (bands at 10 k-points) and 2.5 min (bands at 162 k-points) on 16 vCPUs.", "Our DFT code, r²SCAN single point (22 atoms, 45 k-points, with the density of states on a finer mesh, spin-polarised): 2.0 min on 16 vCPUs (Intel Xeon).", "Our DFT code, r²SCAN+SOC single point, 2 runs (22 atoms, 45 k-points, with the density of states on a finer mesh): 11 to 13 min each on 16 vCPUs (Intel Xeon).", "Our DFT code, r²SCAN+SOC single point with band energies (22 atoms, 45 k-points, bands at 16 k-points, with a search for the band edges over many further k-points): 7.6 min on 16 vCPUs (Intel Xeon).", "Together these used 15 vCPU-hours."]}}